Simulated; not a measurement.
{"material": "amorphous Hf₀.₇Sc₀.₃O₁.₈₅ on 4H-SiC", "family": "amorphous insulators on GaN and silicon carbide", "design": {"channel": "4H-SiC", "host": "Hf", "guest": "Sc", "share": 0.3, "nitrogen": 0}, "what": "one cell of amorphous Hf₀.₇Sc₀.₃O₁.₈₅", "formula": "Hf24Sc10O63", "method": "Quenched from the melt with the learned potential PET-MAD, which also gave the vibrations, and relaxed with its cell in r²SCAN (our DFT code). The gap with vibrations is from one snapshot, so its difference from the gap at rest is noisy. A gap is at Γ. It passes over one filled level for every 20 anions, and up to as many empty ones that are spread over fewer than ten atoms. The optical permittivity is from r²SCAN in VASP.", "check_against_measurements": {"summary": "Barriers for holes were compared with 18 photoemission values from three groups, mostly of simple oxides on GaN. A change of insulator within one group's values was 0.63 eV off, against 1.03 eV for predicting no change, but among the metal oxides alone it was hardly better than predicting no change. Barriers for electrons failed the same check (1.6 eV off, no better than no change), and oxynitrides, the interface's own dipole and the other properties are unchecked.", "properties": {"barrier for holes": {"bar": "missed, with an error in a change of 0.63 eV, where 0.5 was allowed and predicting no change gives 1.03", "least_change_taken_as_resolved": "0.65 eV"}}, "failed": {"barrier for electrons": "an error in a change of 1.63 eV, against a bar of 0.50 and 1.60 for predicting no change"}}, "known_limit": "Against 12 measured cases on GaN and SiC, ten of this method's conduction edges were within about 0.8 eV, as often high as low. MgO's was about 3 eV too low, and that of an oxide of Al and Ti 1.5 eV too high. So a change in the barrier for electrons between insulators was no better than predicting none.", "caveats": ["By our own rule, a cell is partly crystallised if its cations' strongest Bragg peak is over half a perfect crystal's. Glassy ones have 0.15 to 0.4 of it, and some lie between.", "The hybrid's gaps of these glasses can miss those of real films by about 2 eV either way. Silica's is 9.9 eV against a measured 8.9 (Afanas'ev and Stesmans, 2000), and MgO's barriers on GaN are 2.3 eV for holes and 0.1 for electrons, against a measured 1.2 and 2.8 (Supardan and colleagues, 2019)."], "quench_ps": 13.8, "partly_crystallised": true, "density_g_cm3": 7.543, "optical_permittivity_zz": 4.056, "gap_ev": {"r2scan": 4.604, "hse06": 5.818, "dielectric_dependent_pbe0": 6.554, "dielectric_dependent_pbe0_with_vibrations": 6.317}, "cations": {"Hf": {"anions_around": 6.375, "median_bond_angstrom": 2.104}, "Sc": {"anions_around": 6.5, "median_bond_angstrom": 2.136}}, "largest_force_left_ev_angstrom": 0.035, "structure_from_learned_potential": {"lattice_angstrom": [[10.814, 0.0, 0.0], [0.0, 10.814, 0.0], [0.0, 0.0, 10.814]], "sites_fractional": [["O", 0.2834, 0.4438, 0.4674], ["O", 0.477, 0.6141, 0.4789], ["O", 0.9856, 0.4077, 0.7016], ["O", 0.2533, 0.4368, 0.2218], ["Hf", 0.3822, 0.5196, 0.6073], ["O", 0.7587, 0.9381, 0.3885], ["O", 0.9381, 0.1119, 0.37], ["Hf", 0.6958, 0.47, 0.3583], ["Hf", 0.1565, 0.377, 0.0673], ["O", 0.7736, 0.3414, 0.9927], ["O", 0.2519, 0.4825, 0.9484], ["Hf", 0.8863, 0.5257, 0.59], ["O", 0.9906, 0.8735, 0.4618], ["O", 0.2007, 0.982, 0.9209], ["O", 0.8292, 0.8601, 0.895], ["Hf", 0.8739, 0.8099, 0.7189], ["O", 0.4281, 0.2273, 0.1993], ["O", 0.7419, 0.2973, 0.7421], ["Hf", 0.162, 0.8031, 0.9873], ["Sc", 0.6242, 0.9933, 0.5256], ["O", 0.8157, 0.1021, 0.1411], ["O", 0.5132, 0.1288, 0.6009], ["Sc", 0.8743, 0.3217, 0.147], ["O", 0.8366, 0.7074, 0.5507], ["Sc", 0.634, 0.6767, 0.5649], ["Hf", 0.6227, 0.2882, 0.6062], ["Sc", 0.1217, 0.0897, 0.0606], ["O", 0.752, 0.2986, 0.2815], ["Hf", 0.9121, 0.6228, 0.1226], ["O", 0.3055, 0.9874, 0.7171], ["O", 0.5404, 0.6569, 0.0256], ["O", 0.8753, 0.4672, 0.4202], ["O", 0.0162, 0.4035, 0.9383], ["Hf", 0.9001, 0.2879, 0.832], ["Hf", 0.1155, 0.1649, 0.3507], ["Sc", 0.3838, 0.8088, 0.7178], ["Sc", 0.1419, 0.356, 0.5936], ["O", 0.3425, 0.9647, 0.445], ["Hf", 0.4772, 0.8293, 0.1027], ["O", 0.9645, 0.17, 0.6846], ["O", 0.2342, 0.2236, 0.7044], ["Sc", 0.3929, 0.7752, 0.4257], ["Hf", 0.3628, 0.3256, 0.8467], ["Hf", 0.7469, 0.1209, 0.3176], ["Hf", 0.6393, 0.4763, 0.0456], ["O", 0.5569, 0.3564, 0.4358], ["O", 0.4616, 0.3689, 0.6794], ["O", 0.0227, 0.9283, 0.7004], ["O", 0.6533, 0.8858, 0.0542], ["O", 0.4888, 0.4379, 0.9356], ["O", 0.0419, 0.662, 0.9943], ["O", 0.028, 0.9213, 0.0713], ["O", 0.4517, 0.633, 0.7469], ["O", 0.3104, 0.7419, 0.071], ["O", 0.2756, 0.742, 0.584], ["Hf", 0.8414, 0.9379, 0.0662], ["Hf", 0.1144, 0.0747, 0.7648], ["O", 0.4081, 0.999, 0.0871], ["O", 0.0833, 0.3366, 0.4121], ["Sc", 0.0953, 0.5486, 0.8298], ["O", 0.4638, 0.181, 0.8595], ["O", 0.0191, 0.4687, 0.175], ["O", 0.5233, 0.8374, 0.5718], ["O", 0.5497, 0.4618, 0.2141], ["O", 0.8388, 0.79, 0.1769], ["O", 0.9734, 0.6522, 0.7325], ["O", 0.7822, 0.9497, 0.6313], ["O", 0.2229, 0.6874, 0.3572], ["O", 0.6998, 0.725, 0.7382], ["O", 0.9886, 0.6635, 0.3032], ["O", 0.2329, 0.4713, 0.715], ["O", 0.2059, 0.0546, 0.2293], ["O", 0.232, 0.7186, 0.8388], ["O", 0.6966, 0.4897, 0.576], ["O", 0.6941, 0.6623, 0.3744], ["O", 0.1267, 0.094, 0.5294], ["Hf", 0.4103, 0.3638, 0.3106], ["Hf", 0.8435, 0.777, 0.3689], ["O", 0.5698, 0.0764, 0.3512], ["O", 0.2394, 0.2336, 0.9764], ["O", 0.0705, 0.5657, 0.5219], ["Hf", 0.922, 0.0464, 0.5475], ["O", 0.3138, 0.2036, 0.4032], ["Hf", 0.3305, 0.1009, 0.5663], ["Hf", 0.1167, 0.5094, 0.3389], ["Sc", 0.3829, 0.6119, 0.9251], ["Hf", 0.6634, 0.7563, 0.9122], ["O", 0.4786, 0.8541, 0.8828], ["O", 0.4668, 0.8548, 0.2773], ["O", 0.7826, 0.5008, 0.1823], ["O", 0.7665, 0.6151, 0.9817], ["Hf", 0.1177, 0.7409, 0.4934], ["O", 0.0547, 0.235, 0.1638], ["O", 0.0017, 0.1386, 0.9097], ["Sc", 0.3915, 0.0282, 0.9031], ["Hf", 0.397, 0.0594, 0.2728], ["O", 0.7463, 0.159, 0.5136]]}, "structure_after_r2scan": {"lattice_angstrom": [[10.617, 0.094, 0.041], [0.094, 10.93, 0.002], [0.041, 0.002, 10.893]], "sites_fractional": [["O", 0.2908, 0.4404, 0.466], ["O", 0.4645, 0.6294, 0.4738], ["O", 0.9951, 0.4271, 0.7189], ["O", 0.2588, 0.4426, 0.2166], ["Hf", 0.4046, 0.5096, 0.6002], ["O", 0.7548, 0.9313, 0.3844], ["O", 0.9431, 0.099, 0.3747], ["Hf", 0.6862, 0.469, 0.3491], ["Hf", 0.1627, 0.3762, 0.067], ["O", 0.7732, 0.3398, 0.9839], ["O", 0.2541, 0.4785, 0.9398], ["Hf", 0.8552, 0.5003, 0.6019], ["O", 0.9789, 0.8553, 0.4923], ["O", 0.2045, 0.9833, 0.9216], ["O", 0.8302, 0.8575, 0.8906], ["Hf", 0.8719, 0.8147, 0.7089], ["O", 0.4201, 0.2233, 0.1924], ["O", 0.7676, 0.3491, 0.7109], ["Hf", 0.162, 0.8049, 0.9815], ["Sc", 0.6172, 0.9929, 0.5176], ["O", 0.819, 0.0917, 0.1395], ["O", 0.5182, 0.1361, 0.5966], ["Sc", 0.8772, 0.3203, 0.1416], ["O", 0.8317, 0.6858, 0.5527], ["Sc", 0.626, 0.6834, 0.5635], ["Hf", 0.6302, 0.2922, 0.5934], ["Sc", 0.1234, 0.089, 0.0631], ["O", 0.7507, 0.292, 0.2711], ["Hf", 0.914, 0.6178, 0.1216], ["O", 0.3129, 0.9999, 0.7214], ["O", 0.5397, 0.6517, 0.0217], ["O", 0.8385, 0.4195, 0.4495], ["O", 0.0166, 0.4072, 0.9471], ["Hf", 0.9063, 0.3014, 0.8356], ["Hf", 0.1165, 0.1661, 0.3535], ["Sc", 0.3853, 0.8129, 0.7168], ["Sc", 0.1425, 0.3746, 0.589], ["O", 0.3567, 0.976, 0.4477], ["Hf", 0.4745, 0.8216, 0.1074], ["O", 0.9632, 0.1841, 0.6864], ["O", 0.2358, 0.2365, 0.7055], ["Sc", 0.3669, 0.7816, 0.429], ["Hf", 0.3712, 0.3168, 0.8464], ["Hf", 0.7547, 0.1165, 0.3147], ["Hf", 0.6384, 0.4764, 0.0418], ["O", 0.5518, 0.3552, 0.4329], ["O", 0.4694, 0.3571, 0.6834], ["O", 0.0136, 0.9483, 0.7123], ["O", 0.6549, 0.8727, 0.0594], ["O", 0.4944, 0.4366, 0.9288], ["O", 0.0427, 0.6638, 0.991], ["O", 0.0305, 0.9231, 0.0683], ["O", 0.4567, 0.6343, 0.7356], ["O", 0.3068, 0.7402, 0.0699], ["O", 0.2597, 0.7781, 0.5905], ["Hf", 0.8409, 0.9296, 0.0647], ["Hf", 0.1181, 0.0844, 0.7683], ["O", 0.4124, 0.9926, 0.0878], ["O", 0.0861, 0.3374, 0.4071], ["Sc", 0.103, 0.5543, 0.8276], ["O", 0.477, 0.1761, 0.8654], ["O", 0.0236, 0.4673, 0.1754], ["O", 0.5202, 0.8427, 0.5773], ["O", 0.5454, 0.4555, 0.2089], ["O", 0.8505, 0.787, 0.1791], ["O", 0.0148, 0.6852, 0.7156], ["O", 0.7757, 0.9513, 0.6285], ["O", 0.2065, 0.6788, 0.3854], ["O", 0.7065, 0.7204, 0.7384], ["O", 0.9758, 0.6453, 0.3065], ["O", 0.2412, 0.4935, 0.699], ["O", 0.2052, 0.0522, 0.2319], ["O", 0.2405, 0.719, 0.8379], ["O", 0.653, 0.5015, 0.5769], ["O", 0.6948, 0.6559, 0.3697], ["O", 0.1287, 0.096, 0.5342], ["Hf", 0.4049, 0.3568, 0.3052], ["Hf", 0.8423, 0.7695, 0.3724], ["O", 0.5731, 0.0802, 0.3451], ["O", 0.2447, 0.2307, 0.9759], ["O", 0.0487, 0.5389, 0.5206], ["Hf", 0.923, 0.0537, 0.5578], ["O", 0.3136, 0.2039, 0.4005], ["Hf", 0.3321, 0.1083, 0.5677], ["Hf", 0.1206, 0.5139, 0.3404], ["Sc", 0.386, 0.609, 0.9146], ["Hf", 0.6659, 0.7537, 0.9106], ["O", 0.4832, 0.8506, 0.8824], ["O", 0.4562, 0.8495, 0.2792], ["O", 0.7828, 0.4953, 0.1799], ["O", 0.7705, 0.6106, 0.9805], ["Hf", 0.0976, 0.7193, 0.5401], ["O", 0.0585, 0.236, 0.1653], ["O", 0.0061, 0.1515, 0.9115], ["Sc", 0.3991, 0.0254, 0.9052], ["Hf", 0.3987, 0.057, 0.2709], ["O", 0.7506, 0.1568, 0.5123]]}, "run_times": ["r²SCAN and HSE06 on the channel's crystal in our DFT code (8 atoms): 8 s on 16 vCPUs (Intel Xeon).", "melt, quench and vibrations of the glass with PET-MAD, 6 runs (97 atoms): 1,925 to 2,149 s each on 4 vCPUs (AMD EPYC).", "r²SCAN relaxation of the glass in our DFT code, 6 runs (97 atoms): 108 to 354 s each on 16 vCPUs (AMD EPYC, Intel Xeon).", "levels of the glass in our DFT code, once with HSE06 and twice with dielectric-dependent PBE0, 6 runs (97 atoms): 325 to 1,279 s each on 16 vCPUs (AMD EPYC, Intel Xeon).", "melt and quench of the insulator on the channel with PET-MAD, 10 runs (274 atoms): 1,068 to 1,601 s each on 16 vCPUs (AMD EPYC).", "r²SCAN relaxation of the stack in our DFT code, 10 runs (370 atoms): 255 to 606 s each on 16 vCPUs (Intel Xeon)."]}